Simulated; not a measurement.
{"material": "amorphous SrTiO₃", "defect": "H in place of O", "method": "These results are calculated by density functional theory, in the hybrid HSE06 unless a key names another functional. The film is modelled by 6 periodic cells, with no surface, which were chosen from 8 for a low energy and a wide gap. First the learned potential PET-MAD-S 1.6 quenched them from the melt at about 60 K/ps, with springs to keep hot anions from pairing. r²SCAN then aged each by keeping whichever of over 100 local disturbances lowered it, and r²SCAN+rVV10 relaxed it to zero stress. Plain r²SCAN then relaxed its atoms once more. Each site is a random O atom of a cell. The film only relaxes about the defect, and isn't melted or annealed with it, so an impurity that was there during growth may be bonded otherwise. Our plane-wave PAW DFT code relaxed each charge at fixed volume and spin, first in r²SCAN (500 eV) from distorted starts and from the neighbouring charges' structures, and then in HSE06 (450 eV) from the best of those, at Γ. Spin–orbit coupling and zero-point motion are left out. Charged cells have Kumagai and Oba's correction, and vertical levels that of Gake et al., both in our own code, with the film's dielectric constants from perturbation theory in r²SCAN, at Γ in one to three of its cells.", "known_error": "In our tests, mostly on vacancies, H and main-group guests in oxides and nitrides, a site's thermodynamic level in HSE06 moved by 0.05 eV in VASP at the same structures (root mean square), by 0.2 in a cell four times as large, and by 0.2 with 60% more starts, which moved a mean of six sites by 0.1. Most hardly moved, and a few by 1 eV or more. Those starts moved HSE06's vertical levels by 0.4 eV, and formation energies in both HSE06 and r²SCAN by 0.2, apart from two sites in Si₃N₄. Where we compared them, HSE06's gaps of such cells lay from about 1.5 eV under measured ones (SiO₂ and AlN) to about 1 over (Nb₂O₅), so whether a level near an edge is in a real film's gap isn't settled.", "check_against_measurements": "In HSE06, eleven vertical levels in amorphous oxides were 0.9 eV from measured absorption, photoemission and detrapping energies (root mean square), which misses our bar of 0.6, though an absorption also has the attraction that these leave out. The error in a change was 1.2 eV, against 2.1 for predicting none. HSE06's thermodynamic levels in two silicate glasses failed against redox potentials in melts: under 80% of pairs were in order, and changes were worse than predicting none. A melt compensates each charge and these cells don't, and the errors follow the defect's charge, by about 1 eV for each unit.", "definitions": "A level is the Fermi level at which two relaxed charges are equal in energy, whatever barrier lies between them. A vertical level keeps the atoms of its first charge, and has no attraction between electron and hole. Each method's edges are its own highest filled and lowest empty levels of the same cell with nothing added. They can be tail states, and they and the film's own traps can lie on the miscoordinated atoms that a fast quench leaves. U is the level at which a charge gains an electron less that at which it loses one. It is given only at sites where every carrier is on or beside the defect, so its mean needn't be the difference of the mean levels. A carrier counts as spread if under about half of it lies in a sphere of 15 atoms' volume. So small a cell can't hold a shallow, hydrogen-like state. A state with no unpaired electron is spin-restricted. Each method has its own state of each charge, which is the lowest that it found, except that one with a spread carrier has to be 0.7 eV lower to count, and one with a carrier trapped elsewhere 0.5 eV. Charges that weren't tried can be lower, as the film itself can trap further carriers. A bond is any contact within 0.45 Å of the covalent radii's sum that no third atom bridges at over 80°. Formation energies have the Fermi level at the method's own valence edge, and exchange atoms with H₂ molecules and O₂ molecules. They leave out what the glass itself gained, where undoing the defect shows a gain. An atom's spin or share is that in its Voronoi cell.", "charges_tried": ["+1", "0", "−1"], "site": "6 of 6", "place_angstrom": [3.18, 11.22, 0.6], "bonds_of_the_O_that_was_there_in_r2scan": "Ti at 1.87, Ti at 1.96, Sr at 2.57, Sr at 2.57 Å", "the_host_cells_atoms_by_number_of_bonds_in_r2scan": {"O": {"3": 15, "4": 42, "5": 6}, "Sr": {"6": 11, "7": 8, "8": 1, "9": 1}, "Ti": {"4": 4, "5": 14, "6": 3}}, "structure_before_relaxing_made_from_the_r2scan_host": {"lattice_angstrom": [[11.464, -0.147, -0.447], [-0.154, 11.948, -0.421], [-0.447, -0.413, 11.428]], "positions_angstrom": {"O1": [4.31, 3.38, 9.36], "O2": [9.69, 2.87, 1.45], "O3": [8.08, 9.52, 4.26], "O4": [0.43, 6.87, 7.25], "O5": [6.58, 5.36, 3.87], "O6": [7.07, 0.87, 1.46], "O7": [7.52, 3.92, 6.36], "O8": [5.19, -0.93, 2.92], "O9": [7.19, 2.65, 3.82], "O10": [8.88, 6.12, 5.21], "O11": [7.05, 2.69, 9.05], "O12": [3.0, 1.27, 5.42], "O13": [4.78, 1.73, 2.46], "O14": [0.93, 8.01, 1.34], "O15": [8.18, -0.38, 10.66], "O16": [4.66, 0.26, 7.65], "O17": [10.14, 4.43, 7.77], "O18": [1.79, -0.39, 3.72], "O19": [7.83, 6.13, 10.12], "O20": [3.42, 10.36, 5.35], "O21": [0.75, 3.83, 2.87], "O22": [0.67, 9.39, 8.2], "O23": [5.13, 7.46, 9.71], "O24": [3.5, 4.39, 2.93], "O25": [7.54, 9.97, 1.96], "O26": [10.21, 2.98, 10.03], "O27": [7.76, 8.87, 10.9], "O28": [2.24, 0.09, 9.33], "O29": [6.79, 10.86, 7.37], "O30": [3.06, 5.73, 0.04], "O31": [0.88, 8.82, 4.51], "O32": [1.3, 3.81, 8.76], "O33": [4.83, 3.07, 6.74], "O34": [3.97, 6.83, 6.81], "O35": [10.84, 1.75, 5.72], "O36": [5.46, 8.34, 3.36], "O37": [3.59, 8.27, 0.69], "O38": [1.95, 7.58, 9.74], "O39": [10.67, 0.25, 8.13], "O40": [9.93, 7.79, 8.66], "O41": [2.42, 6.94, 3.24], "O42": [9.62, 3.89, 3.94], "O43": [1.74, 13.85, 0.25], "O44": [2.19, 4.71, 5.31], "O45": [6.28, 3.77, 1.0], "O46": [10.16, 11.2, 3.99], "O47": [0.96, -0.41, 6.83], "O48": [0.28, 11.16, 10.4], "O49": [0.02, 6.1, 3.89], "O50": [5.96, 10.94, -0.27], "O51": [9.46, 11.41, 1.33], "O52": [9.42, 10.22, 6.47], "O53": [11.48, 5.94, 9.88], "O54": [5.78, 5.48, 8.02], "O55": [9.65, 5.66, 1.39], "O56": [6.95, 8.0, 7.32], "O57": [5.99, 10.86, 4.99], "O58": [8.29, 12.49, 5.51], "O59": [6.77, 7.04, 0.91], "O60": [4.46, 1.14, -0.2], "O61": [4.41, 9.28, 7.78], "O62": [10.13, 8.52, 2.48], "Sr63": [3.89, 3.49, 0.31], "Sr64": [10.22, 7.59, -0.14], "Sr65": [6.01, 0.56, 9.74], "Sr66": [2.36, 1.96, 3.14], "Sr67": [8.29, 5.99, 7.67], "Sr68": [3.59, 9.28, 10.15], "Sr69": [4.72, 6.38, 1.99], "Sr70": [8.01, 7.13, 2.96], "Sr71": [2.77, 2.01, 7.79], "Sr72": [3.09, 5.48, 8.91], "Sr73": [3.0, 9.61, 2.59], "Sr74": [2.31, 8.43, 6.42], "Sr75": [10.79, 1.31, -0.15], "Sr76": [4.66, 5.04, 5.36], "Sr77": [9.36, 1.48, 3.55], "Sr78": [5.55, 1.36, 5.23], "Sr79": [10.24, 8.23, 5.43], "Sr80": [8.5, 9.7, 8.68], "Sr81": [-0.11, 4.65, 6.13], "Sr82": [9.02, 2.29, 7.72], "Sr83": [8.36, 4.29, -0.25], "Ti84": [6.25, 9.88, 3.34], "Ti85": [-0.22, 4.34, 9.6], "Ti86": [1.97, 5.11, 3.6], "Ti87": [6.66, 7.31, 10.78], "Ti88": [2.22, 7.31, 0.08], "Ti89": [5.35, 7.49, 7.83], "Ti90": [0.61, 7.66, 3.21], "Ti91": [0.2, 7.6, 8.84], "Ti92": [10.5, 12.01, 5.73], "Ti93": [10.42, 4.31, 2.32], "Ti94": [2.57, 0.51, -0.16], "Ti95": [5.1, 0.06, 1.31], "Ti96": [4.94, 10.64, 6.63], "Ti97": [9.34, 10.14, 2.73], "Ti98": [2.25, -0.34, 5.41], "Ti99": [7.82, 10.8, 5.8], "Ti100": [5.7, 3.65, 8.21], "Ti101": [0.48, 11.2, 8.55], "Ti102": [7.86, 11.07, 0.25], "Ti103": [7.96, 4.55, 4.74], "Ti104": [6.44, 2.46, 2.19], "H105": [3.18, 11.22, 0.6]}}, "gap_in_hse06_ev": 4.64, "gap_in_r2scan_ev": 3.29, "levels": [{"charges": "+1/0", "above_valence_edge_in_hse06_ev": 4.1, "below_conduction_edge_in_hse06_ev": 0.54, "above_valence_edge_in_r2scan_ev": 3.54, "notes_on_hse06": ["Here the spin changes on the atoms beside the H, and hardly on the H itself."]}, {"charges": "0/−1", "above_valence_edge_in_hse06_ev": 3.93, "below_conduction_edge_in_hse06_ev": 0.71, "above_valence_edge_in_r2scan_ev": 3.56, "notes_on_hse06": ["Here a carrier lies mainly on the film's atoms beyond the defect's first neighbours at charge −1, in a trap that the film has anyway or that the defect made."]}, {"charges": "+1/−1", "above_valence_edge_in_hse06_ev": 4.01, "below_conduction_edge_in_hse06_ev": 0.63, "above_valence_edge_in_r2scan_ev": 3.55, "notes_on_hse06": ["Here a carrier lies mainly on the film's atoms beyond the defect's first neighbours at charge −1, in a trap that the film has anyway or that the defect made."]}], "vertical_levels": [{"from_charge": "0", "to_charge": "+1", "above_valence_edge_in_hse06_ev": 2.18, "below_conduction_edge_in_hse06_ev": 2.46}], "states_in_hse06": [{"charge": "+1", "unpaired_electrons": 0, "lowest_of_the_charges_tried_at_fermi_levels": "below 4.01 eV", "formation_energy_in_hse06_ev": 0.55, "formation_energy_in_r2scan_ev": 1.48, "correction_included_in_hse06_ev": 0.02, "bonds_of_the_added_H": "Ti at 1.79, Sr at 2.50 Å", "unpaired_electrons_tried_in_either_method": [0], "starts": {"HSE06": 1, "r²SCAN": 8}, "largest_force_ev_per_angstrom": 0.024, "relaxed_positions_of_atoms_that_moved_over_0.15_angstrom": {"O2": [9.9, 2.84, 1.48], "O5": [6.45, 5.23, 3.74], "O6": [7.28, 0.68, 1.69], "O9": [7.05, 2.81, 3.84], "O10": [8.72, 6.14, 5.11], "O13": [4.84, 1.87, 2.59], "O21": [0.96, 3.86, 2.84], "O24": [3.87, 4.36, 3.08], "O45": [6.09, 3.98, 1.14], "O49": [0.15, 5.98, 3.96], "O51": [9.56, 11.24, 1.25], "O60": [4.44, 0.98, -0.01], "Sr68": [3.69, 9.33, 10.29], "Sr69": [4.7, 6.54, 1.89], "Sr76": [4.73, 5.17, 5.58], "Sr77": [9.06, 1.48, 3.35], "Sr83": [8.35, 4.2, -0.11], "Ti86": [2.11, 5.08, 3.65], "Ti95": [5.53, 0.36, 1.53], "Ti104": [5.74, 3.58, 2.79], "H105": [2.78, 11.12, 0.45]}}, {"charge": "0", "unpaired_electrons": 1, "carriers": "on or beside the defect", "formation_energy_in_hse06_ev": 4.65, "formation_energy_in_r2scan_ev": 5.02, "bonds_of_the_added_H": "Ti at 1.87, Ti at 2.12, Sr at 2.58 Å", "atoms_with_most_spin": [{"atom": "Ti95", "spin": 0.78, "from_the_added_atom_angstrom": 2.1, "bonds": "O at 1.88, O at 1.99, O at 2.02, O at 2.04, O at 2.12, H at 2.12 Å"}], "other_minima": [{"uncorrected_energy_over_this_in_hse06_ev": -0.25, "unpaired_electrons": 1, "carriers": "some trapped elsewhere in the film"}], "unpaired_electrons_tried_in_either_method": [1], "starts": {"HSE06": 2, "r²SCAN": 14}, "largest_force_ev_per_angstrom": 0.035, "relaxed_positions_of_atoms_that_moved_over_0.15_angstrom": {"O28": [2.17, 0.24, 9.29]}}, {"charge": "−1", "unpaired_electrons": 2, "carriers": "some trapped elsewhere in the film", "lowest_of_the_charges_tried_at_fermi_levels": "above 4.01 eV", "formation_energy_in_hse06_ev": 8.58, "formation_energy_in_r2scan_ev": 8.58, "correction_included_in_hse06_ev": 0.16, "bonds_of_the_added_H": "Ti at 1.89, Ti at 2.06, Sr at 2.57 Å", "atoms_with_most_spin": [{"atom": "Ti92", "spin": 0.81, "from_the_added_atom_angstrom": 7.0, "bonds": "O at 1.80, O at 2.02, O at 2.04, O at 2.16, O at 2.18, O at 2.34 Å"}, {"atom": "Ti95", "spin": 0.77, "from_the_added_atom_angstrom": 2.1, "bonds": "O at 1.89, O at 1.97, O at 2.02, O at 2.04, H at 2.06, O at 2.13 Å"}], "other_minima": [{"uncorrected_energy_over_this_in_hse06_ev": 0.68, "unpaired_electrons": 0, "carriers": "on or beside the defect"}, {"uncorrected_energy_over_this_in_hse06_ev": 0.77, "unpaired_electrons": 0}], "unpaired_electrons_tried_in_either_method": [0, 2], "starts": {"HSE06": 3, "r²SCAN": 16}, "largest_force_ev_per_angstrom": 0.032, "relaxed_positions_of_atoms_that_moved_over_0.15_angstrom": {"O28": [2.18, 0.36, 9.34], "O39": [10.64, 0.13, 8.36], "O48": [0.51, 11.08, 10.45], "Sr73": [2.96, 9.57, 2.73]}}]}